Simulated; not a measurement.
{"formula": "Am8Sb3O8", "space_group": "C2/m", "property": "relaxed structure and formation energy", "method": {"name": "r²SCAN", "program": "dft", "known_error": "On compounds of Pa to Cm in our tests, with or without rVV10, it missed over 50 measured formation enthalpies by 0.07 to 0.08 eV per atom and 147 volumes by 2.2% on average."}, "notes": ["DFT took every step of the relaxation. No distortion of lower symmetry was looked for, except any that an order of spins or orbitals brings, so the crystal may be unstable against one.", "The values with spin–orbit coupling rest on a further run, with no atom moved and the spins started along c. All the others leave it out. With Pa to Cm we haven't tested the coupling's effect on the formation energy against measurement, and it can differ much between functionals and between programs.", "The hull is built from a list of measured and predicted phases of these elements, in the same method. Most of those were relaxed by a learned potential and then loosely by DFT, which in a few left the potential's cell as it was.", "In our tests the cohesive energies of Th to Cm missed by up to 1 eV per atom.", "The density takes Am's mass number as 243.", "The states at the Fermi level are averaged over about 0.1 eV.", "A label such as Am1 counts that element's sites, in the structure's order.", "Our list of phases has no other structure of this formula, so none was compared.", "Nearly all the compounds of Am from which the hull is built are copies of like elements' compounds, so a missing competing phase is likelier than usual.", "A partly filled 5f shell has several states in r²SCAN, and a calculation can end in one that is up to 0.1 eV per atom above the lowest, with another gap and another ranking of the magnetic orders. In our tests, r²SCAN's volumes for metals with moments on americium ran from 4 to 15% too large. In our tests against measurement, r²SCAN bound trivalent americium too weakly, by about 0.8 eV for each Am atom, and tetravalent by 0.4. So it can make americium divalent where it really isn't.", "The moments on americium are the spins alone, without the orbital moment. In trivalent americium, the usual kind, the orbital moment cancels the spin, so americium may really have no moment.", "Americium has no stable isotope, so this crystal is radioactive.", "DFT can miss strong correlation in the 5f bands of americium, so the real states at the Fermi level may be quite different.", "Without a U, r²SCAN can turn an insulating oxide or halide with moments into a metal.", "r²SCAN can give a metal moments that are too large, or that the real one lacks, and can choose the wrong order."], "values": {"formation_energy_eV_per_atom": -2.582, "energy_above_hull_meV_per_atom": 5, "cohesive_energy_eV_per_atom": 5.14, "band_gap_eV": 0.0, "states_at_fermi_level_per_eV_per_atom": 0.79, "unenhanced_sommerfeld_coefficient_mJ_per_K2_per_mol_of_atoms": 1.86, "density_g_per_cm3": 10.51, "volume_Å3_per_atom": 20.27, "magnetic_order": "ferromagnetic", "kind_of_order_is_decided_in_this_method": true, "net_moment_μB_per_formula_unit": 48.41, "formation_energy_with_spin_orbit_eV_per_atom": -2.651, "band_gap_with_spin_orbit_eV": 0.0, "states_at_fermi_level_with_spin_orbit_per_eV_per_atom": 0.85, "dimensions_of_bonding": 3, "is_polar": false, "nearest_neighbours_Å": {"Am–O": 2.24, "Am–Sb": 3.28}, "neighbours": {"Am1": "4 O (1 at 2.24, 2 at 2.30 and 1 at 2.35 Å) and 2 Sb at 3.33 Å [AmO₄, with angles of 82, 105, 114 and 165°]", "Am2": "4 O (2 at 2.30, 1 at 2.31 and 1 at 2.38 Å) and 4 Sb (2 at 3.44 and 2 at 3.50 Å)", "Am3": "4 O (1 at 2.28, 2 at 2.32 and 1 at 2.45 Å) and 2 Sb at 3.28 Å [AmO₄, with angles of 82, 102, 112 and 173°]", "Am4": "4 O (3 at 2.29 and 1 at 2.69 Å) and 4 Sb (2 at 3.47 and 2 at 3.50 Å)", "Sb1": "8 Am (4 at 3.44 and 4 at 3.50 Å)", "Sb2": "8 Am at 3.28 to 3.50 Å", "O1 and O3": "4 Am at 2.24 to 2.38 Å", "O2": "4 Am (2 at 2.32, 1 at 2.35 and 1 at 2.45 Å)", "O4": "4 Am (1 at 2.28, 2 at 2.30 and 1 at 2.69 Å)"}, "shortest_distances_of_other_pairs_Å": {"Am–Am": 3.61, "Sb–Sb": 3.86}, "lowest_mixture_of_other_formulas": [{"formula": "Am3SbO3", "space_group": "C2/m", "share_of_atoms": 0.983, "formation_energy_eV_per_atom": -2.633, "structure_is_by_analogy": true}, {"formula": "Sb", "share_of_atoms": 0.018}], "energy_above_that_mixture_meV_per_atom": 5}, "structure": {"cell": {"a": 13.765, "b": 3.858, "c": 15.274, "beta": 108.23}, "sites": [["Am", "4i", 0.1212, 0, 0.6514], ["Am", "4i", 0.2842, 0, 0.9121], ["Am", "4i", 0.3552, 0, 0.5728], ["Am", "4i", 0.4555, 0, 0.1748], ["Sb", "2a", 0, 0, 0], ["Sb", "4i", 0.1734, 0, 0.2634], ["O", "4i", 0.1202, 0, 0.7978], ["O", "4i", 0.1675, 0, 0.5158], ["O", "4i", 0.2965, 0, 0.0666], ["O", "4i", 0.4722, 0, 0.3553]], "relaxed_in": "r²SCAN", "before_relaxation": {"source": "a guess, made by putting other elements into another crystal's structure, with its cell estimated from like compounds, by learned potentials and a fit to DFT's volumes", "space_group": "C2/m", "cell": {"a": 13.792, "b": 3.812, "c": 15.528, "beta": 107.43}, "sites": [["Am", "4i", 0.1223, 0, 0.6536], ["Am", "4i", 0.2816, 0, 0.9113], ["Am", "4i", 0.357, 0, 0.5688], ["Am", "4i", 0.4552, 0, 0.165], ["Sb", "2a", 0, 0, 0], ["Sb", "4i", 0.1711, 0, 0.2667], ["O", "4i", 0.1175, 0, 0.7999], ["O", "4i", 0.1664, 0, 0.5147], ["O", "4i", 0.2959, 0, 0.0653], ["O", "4i", 0.4697, 0, 0.3707]]}}, "notes_on_the_results": {"notes": ["Through their 4 O, Am1 and Am3 each share edges with 2 Am, and corners with 8 Am (Am–O–Am 103 to 120°). Through their 4 O, Am2 and Am4 each share edges with 4 Am, and corners with 4 Am (Am–O–Am 104 to 119°). That count leaves out Sb.", "The formation energy is relative to distorted double hcp Am (antiferromagnetic in r²SCAN, unlike the real metal), rhombohedral Sb and O₂ molecules."]}, "run_times": {"relaxation_and_ground_state": ["r²SCAN single point, 44 runs (spin-polarised): from 46 s (19 atoms, 36 k-points) to 5.7 min (19 atoms, 144 k-points, light settings) on 16 vCPUs, summing to 1.9 h.", "r²SCAN single point, 5 runs (spin-polarised, light settings): from 4.9 min (38 atoms, 60 k-points) to 33 min (76 atoms, 36 k-points) on 32 vCPUs, summing to 64 min.", "r²SCAN relaxation, 7 runs (spin-polarised): from 4.9 min (19 atoms, 324 k-points, 4 steps) to 7.6 h (76 atoms, 36 k-points, 8 steps) on 16 vCPUs, summing to 9.6 h.", "r²SCAN single point with band energies (19 atoms, 384 k-points, bands at 177 k-points, spin-polarised): 2.7 min on 16 vCPUs (AMD EPYC).", "r²SCAN single point with density of states (19 atoms, 64 k-points, 512-point k-mesh for the density of states, spin-polarised): 52 s on 16 vCPUs (AMD EPYC).", "r²SCAN+SOC single point with density of states (19 atoms, 64 k-points, 512-point k-mesh for the density of states): 12 min on 16 vCPUs (AMD EPYC).", "Together these used 222 vCPU-hours."]}}